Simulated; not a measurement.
{"formula": "HgCdSeS", "space_group": "R3m", "property": "point defect", "of": {"defect": "interstitial H"}, "method": {"name": "r²SCAN+rVV10 supercell at one k-point, searched from several starting structures in PBEsol, corrected for its size, and set against HSE06's band edges", "program": "VASP 6.6.1, with our DFT code for the band edges and the permittivity, and pydefect 0.10.1 for the correction", "known_error": "Hydrogen's levels were 0.07 eV from measured ones on average in eight semiconductors; formation energies were 0.5 eV off for Schottky and Frenkel pairs, nearly all in halides, and a like calculation of neutral oxygen vacancies was 0.8 eV off."}, "notes": ["Charges from +1 to −1 were calculated, in a supercell of 48 atoms whose images lie 11.2 Å apart. There, at one mean-value k-point, away from Γ, VASP relaxed eleven defect structures with PBEsol, and then, with r²SCAN+rVV10, the best at each charge that the defect held. A relaxation stops, often at its first step in the second functional, once it is predicted to gain under 4 meV more in the first or 8 meV in the second, and that gain is counted. One that runs out of steps may have up to 50 meV left. The size correction (after Kumagai and Oba) uses a static permittivity of 13.1 to 15.6 by axis, from our DFT code's perturbation theory with r²SCAN. That functional gives this crystal a direct gap of only 0.21 eV, so the permittivity is a rough one, from a coarse k-mesh that avoids the points of high symmetry.", "H₂ is taken as no richer than at 1000 K and 1 bar, and all else is at 0 K. Steam and hydrogen's other gaseous compounds are counted only as solids at 0 K, so in a crystal that hydrogen reduces easily the true formation energy is higher.", "The remaining notes are on the crystal's structure and ground state.", "The ground state's two gaps alone don't show whether spin–orbit coupling has inverted the bands."], "caution": "Some of these results are doubtful; see the notes after them.", "structure": {"cell": {"a": 4.239, "c": 20.782}, "sites": [["Hg", "3a", 0, 0, 0], ["Cd", "3a", 0, 0, 0.4917], ["Se", "3a", 0, 0, 0.6192], ["S", "3a", 0, 0, 0.1227]], "relaxed_in": "r²SCAN+rVV10", "starting_structure": "a calculated one from the Alexandria database"}, "values": {"host_band_gap_eV": 0.69, "stable_charges": [1, 0], "transition_levels": [{"charges": "+1/0", "above_valence_band_eV": 0.69, "below_conduction_band_eV": 0.01, "kind": "shallow donor"}], "formation_energy_with_fermi_level_at_valence_band_top_eV": {"+1": 0.42, "0": 1.11}, "formation_energy_with_fermi_level_in_mid_gap_eV": 0.77, "growth_for_these_energies": {"favours_the_defect": "most", "chemical_potentials_from_elements_at_0_K_eV": {"H": -0.71}, "in_equilibrium_with": ["H₂ gas at 1000 K and 1 bar"]}}, "ground_state": {"method": "r²SCAN+rVV10", "program": "our DFT code", "energy_above_hull_meV_per_atom": 37, "magnetic_order": "none"}, "notes_on_the_results": {"notes": ["Aligned by the mean electrostatic potential, HSE06's valence-band top lies 0.26 eV below r²SCAN+rVV10's, and its conduction-band bottom 0.28 eV above r²SCAN+rVV10's, whose gap is 0.16 eV with the supercell's settings. These values leave out spin–orbit coupling, which narrows the ground state's gap by 0.08 eV. Unless it is said below, a deep level stays put while those edges move, so its depth changes by that edge's shift.", "The level (+1/0) is shallow: no deeper state of its electron was found by a search that began in PBEsol, and a hydrogen-like model with a calculated band mass of 0.069 free-electron masses binds it by under 0.01 eV.", "At a charge of +1, it has 1 S at 1.35 Å, and one Hg atom has moved 0.9 Å away from it.", "With the Fermi level at the valence-band top, the formation energy is 3.27 eV at a charge of −1. By these runs that charge is never stable, and in a larger cell the defect may not keep it.", "Only its likeliest places were calculated, so a lower one may have been missed. With so narrow a gap in r²SCAN the bands are far from parabolic, so the band mass is rough, and so is a shallow level's depth. Only the nearest neighbours are listed, so longer bonds may be left out.", "The remaining notes are on the crystal's structure and ground state.", "In r²SCAN+rVV10, a gap as narrow as this crystal's is often half the real one, or less."]}, "run_times": {"this_property": ["Our DFT code, r²SCAN single point, 2 runs (4 atoms): 6 s (108 k-points) and 12 s (392 k-points) on 4 vCPUs (AMD EPYC).", "Our DFT code, r²SCAN single point with band energies, 4 runs (4 atoms, 242 k-points): from 7 s (bands at 12 k-points) to 20 s (bands at 150 k-points) on 4 vCPUs (AMD EPYC), summing to 45 s.", "Our DFT code, HSE06 single point with band energies, 2 runs (4 atoms, 196 k-points): 29 s (bands at 1 k-point) and 58 s (bands at 3 k-points) on 16 vCPUs (AMD EPYC).", "Our DFT code, r²SCAN single point with band energies (4 atoms, 196 k-points, bands at 4 k-points): 8 s on 4 vCPUs (Intel Xeon Platinum 8488C).", "Our DFT code, r²SCAN DFPT permittivity and Born charges with their ground state (4 atoms, 108 k-points): 4.6 min on 4 vCPUs (Intel Xeon Platinum 8259CL).", "Our DFT code, r²SCAN DFPT Γ-point phonons with their ground state (4 atoms, 108 k-points): 3.9 min on 4 vCPUs (Intel Xeon 6975P-C).", "pydefect, finite-size charge corrections, 11 runs: 2 to 3 s each on 4 vCPUs (AMD EPYC), summing to 30 s.", "Its runs, timed or not, include those on the perfect crystal, and any on an element, but not those behind its hull of competing phases."]}}